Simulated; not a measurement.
{"formula": "Ta6MnSn2", "space_group": "P-62m", "property": "Bader charges", "method": {"name": "r²SCAN, with Bader's analysis of the density", "program": "our DFT code", "known_error": "In our tests on over 100 crystals, our DFT code's and VASP's mean charges of an element differed by 0.01 e in the median, and by about 0.3 e at most, in perchlorates, where our DFT code's match a calculation with all the electrons."}, "notes": ["A Bader charge is not an oxidation state: in a salt it's usually smaller, and in an alloy it also counts how the atoms share the space.", "Our own script averages the atoms' charges, and gives any maximum of the density on a bond between two like atoms of a non-metal or metalloid to those atoms.", "Electrons between the atoms, as in an electride, count as an atom's unless the density has a maximum there.", "The values leave out spin–orbit coupling.", "The remaining notes are on the crystal's structure and ground state.", "r²SCAN puts grey tin, the reference for Sn, about 0.1 eV per atom too far below white tin, the metal (against the real difference in Mehl et al., arXiv:2010.07168). So a metal's formation energy can be about 0.1 eV too high for each Sn atom, as our fit to measured intermetallics also finds, with a wide scatter. That changes its energy above the hull only where elemental Sn is a competing phase.", "r²SCAN can give a metal moments that are too large, or that the real one lacks, and can choose the wrong order."], "structure": {"cell": {"a": 7.51, "c": 3.322}, "sites": [["Ta", "3f", 0.3849, 0, 0], ["Ta", "3g", 0.7522, 0, 0.5], ["Mn", "1a", 0, 0, 0], ["Sn", "2d", "1/3", "2/3", 0.5]], "relaxed_in": "r²SCAN", "starting_structure": "a calculated one from the Alexandria database"}, "values": {"mean_charges_e": {"Ta": 0.54, "Mn": -1.12, "Sn": -1.07}, "mean_basin_volumes_Å3": {"Ta": 17.2, "Mn": 14.7, "Sn": 22.1}}, "ground_state": {"method": "r²SCAN", "program": "our DFT code", "energy_above_hull_meV_per_atom": 119, "magnetic_order": "ferromagnetic"}, "run_times": {"this_property": ["Our DFT code, r²SCAN single point with Bader charges (9 atoms, 720 k-points, spin-polarised): 3.7 min on 4 vCPUs (Intel Xeon)."]}}